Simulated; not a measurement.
{"formula": "BaAg2Zn2", "space_group": "P-1", "property": "plasma frequency and Fermi velocity", "method": {"name": "r²SCAN", "program": "The DFT code and BoltzTraP2 26.3.1", "known_error": "In our tests on 28 metals, its plasma frequencies missed the measured ones by 13% in the median and were mostly too high, most of all in the magnets Fe and FeSn, at 1.7 and 2.6 times the measured."}, "notes": ["BoltzTraP2 interpolated the bands from 10352 irreducible k-points. The sums over the Fermi surface are at 300 K, without spin–orbit coupling. The plasma frequency is Drude's, unscreened. All electrons are taken to have one mean free path λ, which isn't calculated. Correlations that make electrons heavier are left out."], "caution": "The crystal's structure or ground state is in some doubt; see the notes after the results.", "structure": {"cell": {"a": 6.497, "b": 6.31, "c": 7.304, "alpha": 65.02, "beta": 83.92, "gamma": 63.36}, "sites": [["Ba", "2i", 0.2465, 0.3545, 0.2455], ["Ag", "2i", 0.118, -0.0466, 0.7046], ["Ag", "2i", 0.3837, 0.2411, 0.7754], ["Zn", "2i", 0.1969, 0.9787, 0.0367], ["Zn", "2i", 0.3046, 0.7001, 0.4838]], "relaxed_in": "r²SCAN", "starting_structure": "a calculated one from the Alexandria database"}, "values": {"plasma_frequency_eV": 3.66, "rms_fermi_velocity_1e5_m_per_s": 5.05, "resistivity_times_mean_free_path_1e-16_ohm_m2": 20.4, "lowest_plasma_frequency_eV": 3.23, "highest_plasma_frequency_eV": 4.09, "resistivity_times_mean_free_path_along_best_axis_1e-16_ohm_m2": 17.2, "resistivity_times_mean_free_path_along_worst_axis_1e-16_ohm_m2": 25.8}, "ground_state": {"method": "r²SCAN", "program": "dft", "energy_above_hull_meV_per_atom": 71, "magnetic_order": "none"}, "notes_on_the_results": {"notes": ["The plasma frequency is 4.09 eV at 18° from [10−1], 3.61 at 16° from [1−11] and 3.23 at 14° from b, with a root mean square of 3.66. On their own k-mesh, these sums have 0.48 states per eV and atom at the Fermi level.", "The resistivity times λ is 17.2 × 10⁻¹⁶ Ω m² at 18° from [10−1], 20.0 at 16° from [1−11] and 25.8 at 14° from b, with a harmonic mean of 20.4.", "The remaining notes are on the crystal's structure and ground state.", "The crystal's relaxation moved far from the starting structure.", "Another structure of this formula, one from Alexandria in space group I4/mmm, lies 24 meV per atom below the crystal."]}, "run_times": {"this_property": ["r²SCAN single point with band energies, 17 runs (10 atoms, 210 k-points): from 27 s (bands at 170 k-points) to 1.9 min (bands at 1,479 k-points) on 16 vCPUs (Intel Xeon), summing to 17 min.", "BoltzTraP2, band interpolation and Boltzmann transport, 3 runs (10 atoms, 5 bands): from 4 s (170 irreducible k-points) to 10 s (1,238 irreducible k-points) on 4 vCPUs (Intel Xeon), summing to 20 s.", "BoltzTraP2, band interpolation and Boltzmann transport, 2 runs (10 atoms, 5 bands): 29 s (3,529 irreducible k-points) and 4.8 min (10,352 irreducible k-points) on 32 vCPUs (AMD EPYC).", "Together these used 7.4 vCPU-hours."]}}